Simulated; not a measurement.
{"formula": "C4H7N5O2", "space_group": "P2_1/c", "property": "effective masses", "method": {"name": "r²SCAN+rVV10 without spin–orbit coupling or phonons, as the bare bands' conductivity masses, averaged over each edge's carriers at 300 K", "program": "The DFT code and BoltzTraP2 26.3.1"}, "notes": ["A carrier's mass is the harmonic mean over directions.", "The distance to the next band is the least at one k-point, among the states within 0.1 eV of the edge.", "Coordinates of k are in the reciprocal axes of the conventional cell.", "The remaining notes are on the crystal's structure and ground state.", "In a crystal of molecules, the gap in r²SCAN+rVV10 was typically 35 to 45% narrower than by G₀W₀ in our tests."], "structure": {"cell": {"a": 7.038, "b": 13.325, "c": 6.727, "beta": 90.21}, "sites": [["C", "4e", 0.1097, 0.1513, 0.0365], ["C", "4e", 0.1791, 0.6973, 0.6015], ["C", "4e", 0.2723, 0.5056, 0.1212], ["C", "4e", 0.3407, 0.6764, 0.1729], ["H", "4e", 0.0857, 0.1985, 0.5189], ["H", "4e", 0.1375, 0.5077, 0.2004], ["H", "4e", 0.1676, 0.0031, 0.0734], ["H", "4e", 0.2496, 0.5163, 0.9623], ["H", "4e", 0.2998, 0.2565, 0.13], ["H", "4e", 0.3504, 0.0852, 0.1494], ["H", "4e", 0.3462, 0.0645, 0.6502], ["O", "4e", 0.3461, 0.6641, 0.6791], ["O", "4e", 0.3981, 0.5822, 0.1966], ["N", "4e", 0.0584, 0.6267, 0.5466], ["N", "4e", 0.1708, 0.2447, 0.0645], ["N", "4e", 0.1713, 0.703, 0.0954], ["N", "4e", 0.2187, 0.0745, 0.0935], ["N", "4e", 0.454, 0.7497, 0.2282]], "relaxed_in": "r²SCAN+rVV10", "starting_structure": "a measured one from the Crystallography Open Database"}, "values": {"electron_mass_mₑ": 3.3, "electron_masses_by_direction_mₑ": {"at 17° from [101]": 1.3, "along b": 13, "at 19° from [10−1]": 15}, "electron_density_of_states_mass_mₑ": 7.0, "effective_density_of_conduction_states_at_300_K_per_cm3": 4.7e+20, "conduction_bottom_at": "near k = (0.37, 0, 0.25)", "distance_to_the_next_conduction_band_eV": 0.0, "hole_mass_mₑ": 7.7, "hole_masses_by_direction_mₑ": {"at 7° from the normal to the bc plane": 4.1, "along b": 9.1, "at 7° from c": 28}, "hole_density_of_states_mass_mₑ": 9.6, "effective_density_of_valence_states_at_300_K_per_cm3": 7.4e+20, "valence_top_at": "near k = (0.42, 0, 0.47)", "distance_to_the_next_valence_band_eV": 0.0}, "ground_state": {"method": "r²SCAN+rVV10", "program": "dft", "energy_above_hull_meV_per_atom": 224, "magnetic_order": "none"}, "notes_on_the_results": {"notes": ["The remaining notes are on the crystal's structure and ground state.", "Its volume ends 5% smaller than in the measured structure from which it began. The calculation leaves out thermal and zero-point expansion."], "on_the_method": {"known_error": "We have no test on crystals of molecules or on bands as narrow as its electrons' and holes', whose masses depend strongly on the functional, and whose real carriers often hop as small polarons."}}, "run_times": {"this_property": ["r²SCAN+rVV10 single point with band energies, 6 runs (72 atoms, 16 k-points): from 14 s (bands at 2 k-points) to 3.4 min (bands at 320 k-points) on 16 vCPUs, summing to 9.1 min.", "BoltzTraP2, band interpolation and Boltzmann transport (72 atoms, 8 bands, 445 irreducible k-points): 6 s on 4 vCPUs (AMD EPYC).", "Together these used 2.4 vCPU-hours."]}}